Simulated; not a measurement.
{"formula": "SrMgSi", "space_group": "Pnma", "property": "Bader charges", "method": {"name": "r²SCAN, with Bader's analysis of the density", "program": "our DFT code", "known_error": "In our tests on over 100 crystals, our DFT code's and VASP's mean charges of an element differed by 0.01 e in the median, and by about 0.3 e at most, in perchlorates, where our DFT code's match a calculation with all the electrons."}, "notes": ["A Bader charge is not an oxidation state: in a salt it's usually smaller, and in an alloy it also counts how the atoms share the space.", "Our own script averages the atoms' charges, and gives any maximum of the density on a bond between two like atoms of a non-metal or metalloid to those atoms.", "The remaining notes are on the crystal's structure and ground state.", "A real form can lie above another if it is made at high pressure or temperature. DFT can also misrank two forms, as r²SCAN puts rutile above anatase, and hcp Co above bcc."], "caution": "The crystal's structure or ground state is in some doubt; see the notes after the results.", "structure": {"cell": {"a": 7.819, "b": 4.595, "c": 8.478}, "sites": [["Sr", "4c", 0.0144, 0.25, 0.184], ["Mg", "4c", 0.1426, 0.25, 0.5644], ["Si", "4c", 0.2822, 0.25, 0.8919]], "relaxed_in": "r²SCAN", "starting_structure": "a calculated one from the Materials Project"}, "values": {"mean_charges_e": {"Sr": 1.31, "Mg": 1.45, "Si": -2.76}, "mean_basin_volumes_Å3": {"Sr": 20.7, "Mg": 8.3, "Si": 47.2}}, "ground_state": {"method": "r²SCAN", "program": "our DFT code", "energy_above_hull_meV_per_atom": 12, "magnetic_order": "none"}, "notes_on_the_results": {"notes": ["The remaining notes are on the crystal's structure and ground state.", "The crystal lies 12 meV per atom above another structure of this formula, one built by analogy with a form of BaMgSi, in space group P4/nmm.", "In r²SCAN, a gap as narrow as this crystal's is often half the real one, or less."]}, "run_times": {"this_property": ["Our DFT code, r²SCAN single point with Bader charges (12 atoms, 128 k-points): 13 s on 4 vCPUs (AMD EPYC)."]}}